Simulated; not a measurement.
{"formula": "Li6MgBr8", "space_group": "Fm-3m", "property": "infrared spectrum", "method": {"name": "r²SCAN, from the harmonic vibrations at Γ and the Born charges", "program": "dft", "known_error": "In our tests of r²SCAN on 200 measured infrared and Raman lines of 41 crystals, half of the frequencies were within 1.6% and nine in ten within 7%, soft ones worst, but no intensity was compared with a measurement."}, "notes": ["By symmetry, the optical modes are A1g + Eg + 2T2g, seen in Raman spectra alone; 6T1u, seen in infrared spectra alone; and A2u + Eu + T1g + 3T2u, seen in neither.", "Only a few kinds of bond are examined in naming a mode's motion, so it may also stretch others.", "The lines are at their harmonic, transverse frequencies. Stability away from Γ wasn't calculated. Intensities are areas, averaged over directions and for a mole of the formula as it's written. A relative one has the largest as 100, and is null where symmetry forbids the line. Only the main shares of the kinetic energy are given.", "The remaining notes are on the crystal's structure and ground state.", "The gap of a halide in r²SCAN is typically 25 to 35% too narrow, by our tests."], "structure": {"cell": {"a": 10.98}, "sites": [["Li", "24d", 0, 0.25, 0.25], ["Mg", "4a", 0, 0, 0], ["Br", "8c", 0.25, 0.25, 0.25], ["Br", "24e", 0.2433, 0, 0]], "relaxed_in": "r²SCAN", "starting_structure": "a calculated one from the Materials Project"}, "values": {"infrared_active_lines": 6, "strongest_line_cm-1": 158, "its_intensity_km_per_mol": 3786, "total_intensity_km_per_mol": 4721, "highest_polar_longitudinal_frequency_cm-1": 342, "lines": [{"frequency_cm-1": 68, "symmetry": "T1g", "relative_intensity": null, "raman_active": false, "kinetic_energy": "Br 100%", "motion": "turns MgBr₆ groups"}, {"frequency_cm-1": 70, "symmetry": "T2g", "relative_intensity": null, "raman_active": true, "kinetic_energy": "Br 100%"}, {"frequency_cm-1": 81, "symmetry": "T1u", "relative_intensity": 0, "raman_active": false, "kinetic_energy": "Br 90%"}, {"frequency_cm-1": 81, "symmetry": "T2u", "relative_intensity": null, "raman_active": false, "kinetic_energy": "Br 91%", "motion": "bends MgBr₆ groups"}, {"frequency_cm-1": 95, "symmetry": "Eg", "relative_intensity": null, "raman_active": true, "kinetic_energy": "Br 100%", "motion": "stretches Mg–Br antisymmetrically"}, {"frequency_cm-1": 120, "symmetry": "T1u", "relative_intensity": 0, "raman_active": false, "kinetic_energy": "Br 92%", "motion": "bends MgBr₆ groups"}, {"frequency_cm-1": 129, "symmetry": "T2g", "relative_intensity": null, "raman_active": true, "kinetic_energy": "Br 100%", "motion": "bends MgBr₆ groups"}, {"frequency_cm-1": 143, "symmetry": "A1g", "relative_intensity": null, "raman_active": true, "kinetic_energy": "Br 100%", "motion": "stretches Mg–Br symmetrically"}, {"frequency_cm-1": 157, "symmetry": "T2u", "relative_intensity": null, "raman_active": false, "kinetic_energy": "Li 92%"}, {"frequency_cm-1": 158, "symmetry": "T1u", "relative_intensity": 100, "raman_active": false, "kinetic_energy": "Li 91%"}, {"frequency_cm-1": 180, "symmetry": "Eu", "relative_intensity": null, "raman_active": false, "kinetic_energy": "Li 100%"}, {"frequency_cm-1": 181, "symmetry": "T1u", "relative_intensity": 5, "raman_active": false, "kinetic_energy": "Li 96%"}, {"frequency_cm-1": 186, "symmetry": "T2u", "relative_intensity": null, "raman_active": false, "kinetic_energy": "Li 99%"}, {"frequency_cm-1": 200, "symmetry": "T1u", "relative_intensity": 19, "raman_active": false, "kinetic_energy": "Mg 61%, Li 26%", "motion": "stretches Mg–Br antisymmetrically"}, {"frequency_cm-1": 338, "symmetry": "T1u", "relative_intensity": 0, "raman_active": false, "kinetic_energy": "Li 73%, Mg 25%"}, {"frequency_cm-1": 356, "symmetry": "A2u", "relative_intensity": null, "raman_active": false, "kinetic_energy": "Li 100%"}]}, "ground_state": {"method": "r²SCAN", "program": "dft", "energy_above_hull_meV_per_atom": 4, "magnetic_order": "none"}, "notes_on_the_results": {"notes": ["The Born charges, as means over directions and each element's atoms, are 1.22 for Li, 2.03 for Mg and −1.17 for Br. A flat surface's strongest phonon polariton, at which the permittivity is −1, lies at 291 cm⁻¹."]}, "run_times": {"this_property": ["r²SCAN DFPT Γ-point phonons, permittivity and Born charges with their ground state (15 atoms, 3×3×3 k-mesh, further k-points of its own for the field's response): 71 s on 4 vCPUs (Intel Xeon Platinum 8259CL)."]}}